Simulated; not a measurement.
{"formula": "Ti4InC2", "space_group": "R-3m", "property": "Bader charges", "method": {"name": "r²SCAN, with Bader's analysis of an all-electron density by linearised augmented plane waves (LAPW), on the structure that was relaxed by PAW", "program": "The DFT code, after a first analysis in the DFT code", "known_error": "LAPW is used since a first analysis by PAW showed a very flat density between the atoms. There a small change of the density can create, remove or multiply the electrons outside the atoms, and the DFT code warns that even a small error or strain can change an atom's charge by over 1 e. We give no figure for LAPW's own error, and these values are for one functional, one volume and one k-mesh, and for its default basis. A larger basis can still change or remove a faint maximum."}, "notes": ["Sites are numbered by element in the order of the structure's list, and are given only where an element's atoms differ by 0.05 e or more.", "A Bader charge is not an oxidation state: in a salt it's usually smaller, and in an alloy it also counts how the atoms share the space.", "Our own script averages the atoms' charges, and gives any maximum of the density on a bond between two like atoms of a non-metal or metalloid to those atoms.", "Electrons between the atoms, as in an electride, count as an atom's unless the density has a maximum there."], "structure": {"cell": {"a": 3.099, "c": 35.941}, "sites": [["Ti", "6c", 0, 0, 0.1313], ["Ti", "6c", 0, 0, 0.2653], ["In", "3a", 0, 0, 0], ["C", "6c", 0, 0, 0.4319]], "relaxed_in": "r²SCAN", "starting_structure": "a calculated one from the Alexandria database"}, "values": {"mean_charges_e": {"Ti": 1.27, "In": -0.84, "C": -2.12}, "charges_of_unlike_sites_e": {"Ti1": 1.03, "Ti2": 1.5}, "mean_basin_volumes_Å3": {"Ti": 11.7, "In": 25.7, "C": 13.6}}, "ground_state": {"method": "r²SCAN", "program": "dft", "energy_above_hull_meV_per_atom": 43, "magnetic_order": "none"}, "notes_on_the_results": {"notes": ["LAPW finds no maxima of the density that belong to no atom, but a small change of the density could create some.", "A run by PAW on the same build, with a cutoff of 700 eV, has no electrons outside the atoms, and the same charges within 0.01 e."]}, "run_times": {"this_property": ["r²SCAN single point with Bader charges (7 atoms, 1,024 k-points): 18 s on 4 vCPUs (AMD EPYC).", "r²SCAN all-electron LAPW single point with Bader charges (7 atoms, 1,024 k-points): 2.1 min on 4 vCPUs (Intel Xeon).", "r²SCAN single point with Bader charges (7 atoms, 1,024 k-points, 700 eV cutoff): 27 s on 4 vCPUs (Intel Xeon).", "Together these used 11 vCPU-minutes."]}}